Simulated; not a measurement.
{"formula": "Gd3TaO7", "space_group": "C222_1", "property": "relaxed structure and formation energy", "method": {"name": "r²SCAN", "program": "dft", "known_error": "On oxides and halides in our tests, it missed measured formation enthalpies by 0.07 eV per atom and volumes by 1% on average. Its competing phases and elements may have used any of our builds. Put on one zero, their energies agreed within 0.13 meV per atom in nine of ten, but about one magnetic run in fifty ended in another state."}, "notes": ["A learned potential took the relaxation's first steps, and DFT finished it. No distortion of lower symmetry was looked for, except any that an order of spins or orbitals brings, so the crystal may be unstable against one.", "The values with spin–orbit coupling rest on a further run, with no atom moved and the spins started along c. All the others leave it out.", "The hull is built from a list of measured and predicted phases of these elements, in the same method. Most of those were relaxed by a learned potential and then loosely by DFT, which in a few left the potential's cell as it was.", "In our tests the cohesive energies of 22 transition metals missed by 0.4 eV per atom on average, and a compound carries its elements' errors in proportion.", "A label such as Gd1 counts that element's sites, in the structure's order.", "The formation energy is relative to ferromagnetic hcp Gd, bcc Ta and O₂ molecules.", "The relaxed crystal is itself among the listed phases, one from the Materials Project.", "In a wide-gap oxide of Ti, V, Nb, Ta, Mo or W, the gap in r²SCAN is typically 0 to 15% below the measured edge of absorption, by our tests.", "r²SCAN can choose the wrong magnetic order, or give one to a crystal that really has none."], "caution": "Some of these results are doubtful; see the notes after them.", "structure": {"cell": {"a": 7.589, "b": 10.627, "c": 7.524}, "sites": [["Gd", "4a", 0.0319, 0, 0], ["Gd", "8c", 0.233, 0.2678, 0.758], ["Ta", "4a", 0.5018, 0, 0], ["O", "4b", 0, 0.1288, 0.25], ["O", "4b", 0, 0.563, 0.25], ["O", "4b", 0, 0.8614, 0.25], ["O", "8c", 0.1783, 0.3727, 0.0414], ["O", "8c", 0.2027, 0.3781, 0.4759]], "relaxed_in": "r²SCAN", "before_relaxation": {"source": "a calculated one from the Alexandria database", "space_group": "C222_1", "cell": {"a": 7.675, "b": 10.7, "c": 7.569}, "sites": [["Gd", "4a", 0.0365, 0, 0], ["Gd", "8c", 0.2332, 0.2676, 0.759], ["Ta", "4a", 0.5019, 0, 0], ["O", "4b", 0, 0.1283, 0.25], ["O", "4b", 0, 0.5633, 0.25], ["O", "4b", 0, 0.8604, 0.25], ["O", "8c", 0.1753, 0.3717, 0.0434], ["O", "8c", 0.2037, 0.3781, 0.4766]]}}, "values": {"formation_energy_eV_per_atom": -3.632, "energy_above_hull_meV_per_atom": 0, "cohesive_energy_eV_per_atom": 7.26, "band_gap_eV": 3.94, "gap_is_direct": false, "least_direct_gap_eV": 4.18, "density_g_per_cm3": 8.37, "volume_Å3_per_atom": 13.79, "magnetic_order": "antiferromagnetic", "kind_of_order_is_decided_in_this_method": false, "net_moment_μB_per_formula_unit": 0.0, "formation_energy_with_spin_orbit_eV_per_atom": -3.63, "band_gap_with_spin_orbit_eV": 3.86, "dimensions_of_bonding": 3, "is_polar": false, "nearest_neighbours_Å": {"Ta–O": 1.93, "Gd–O": 2.24}, "neighbours": {"Gd1": "8 O (2 at 2.34, 4 at 2.40 and 2 at 3.02 Å) [distorted GdO₈ cube]", "Gd2": "7 O at 2.24 to 2.52 Å", "Ta": "6 O (2 at 1.93, 2 at 2.00 and 2 at 2.03 Å) [TaO₆ octahedron, angles 80 to 97°]", "O1 and O3": "4 Gd at 2.24 to 2.40 Å", "O2": "2 Ta at 2.00 Å (141° apart) and 2 Gd at 2.52 Å", "O4": "1 Ta at 1.93 Å and 3 Gd (1 at 2.31, 1 at 2.44 and 1 at 3.02 Å)", "O5": "1 Ta at 2.03 Å and 3 Gd (1 at 2.31, 1 at 2.40 and 1 at 2.44 Å)"}, "shortest_distances_of_other_pairs_Å": {"Gd–Ta": 3.53, "Gd–Gd": 3.54, "Ta–Ta": 3.76}, "lowest_mixture_of_other_formulas": [{"formula": "GdTaO4", "space_group": "P2/c", "share_of_atoms": 0.545, "formation_energy_eV_per_atom": -3.512, "structure_is_from": "the Materials Project"}, {"formula": "Gd2O3", "space_group": "Ia-3", "share_of_atoms": 0.455, "formation_energy_eV_per_atom": -3.722, "structure_is_from": "the Materials Project"}], "energy_above_that_mixture_meV_per_atom": -24}, "notes_on_the_results": {"notes": ["Through its 8 O, Gd1 shares edges with 10 Gd and 2 Ta. Through its 7 O, Gd2 shares edges with 7 Gd and 2 Ta, and corners with 1 Gd and 2 Ta. Through its 6 O, Ta shares edges with 6 Gd, and corners with 4 Gd and 2 Ta (Ta–O–Ta 141°).", "Another structure of this formula, one from the Materials Project in space group P-1, lies 1 meV per atom above the crystal, which counts as a tie, and has nearly the same volume.", "The magnetic order is undecided, since the lowest states are too close to rank with confidence.", "The gap depends on the order: in r²SCAN and on the same k-points, another state, with a net moment of 7.0 μB per formula unit, has a gap that is 0.19 eV narrower.", "The band gap is indirect, from the zone-boundary point k = (0, 1, 0) to Γ. The least direct gap lies at Γ. Here k is in the reciprocal axes of the conventional cell."]}, "run_times": {"relaxation_and_ground_state": ["The learned potential PET-OMat, first guess at the structure, which DFT may not use (22 atoms): 8 s on 4 vCPUs (Intel Xeon).", "r²SCAN single point, 10 runs (22 atoms, spin-polarised): from 22 s (36 k-points, light settings) to 32 s (36 k-points) on 4 vCPUs (AMD EPYC), summing to 4.2 min.", "r²SCAN single point, 14 runs (spin-polarised): from 12 s (22 atoms, 36 k-points, light settings) to 32 s (44 atoms, 24 k-points, light settings) on 16 vCPUs (AMD EPYC), summing to 4.8 min.", "r²SCAN relaxation (22 atoms, 36 k-points, spin-polarised, 6 steps): 29 s on 16 vCPUs (AMD EPYC).", "r²SCAN single point with band energies, 3 runs (22 atoms, spin-polarised): from 16 s (3×3×3 k-mesh, bands at 10 k-points) to 54 s (128 k-points, bands at 74 k-points) on 16 vCPUs (AMD EPYC), summing to 1.8 min.", "r²SCAN+SOC single point with band energies (22 atoms, 3×3×3 k-mesh, bands at 10 k-points): 2.6 min on 16 vCPUs (AMD EPYC).", "Together these used 2.9 vCPU-hours."]}}